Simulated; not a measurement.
{"formula": "Mg6IrAg5", "space_group": "Immm", "property": "relaxed structure and formation energy", "method": {"name": "r²SCAN", "program": "dft", "known_error": "On alloys and other crystals with few anions or none in our tests, it missed measured formation enthalpies by 0.05 eV per atom and volumes by 1.5% on average. Its competing phases and elements may have used any of our builds. Put on one zero, their energies agreed within 0.13 meV per atom in nine of ten, but about one magnetic run in fifty ended in another state."}, "notes": ["A learned potential took the relaxation's first steps, and DFT finished it. No distortion of lower symmetry was looked for, except any that an order of spins or orbitals brings, so the crystal may be unstable against one.", "The values with spin–orbit coupling rest on a further run, with no atom moved. All the others leave it out.", "The hull is built from a list of measured and predicted phases of these elements, in the same method. Most of those were relaxed by a learned potential and then loosely by DFT, which in a few left the potential's cell as it was.", "In our tests the cohesive energies of 22 transition metals missed by 0.4 eV per atom on average, and a compound carries its elements' errors in proportion.", "The states at the Fermi level are averaged over about 0.1 eV.", "A label such as Mg1 counts that element's sites, in the structure's order.", "The formation energy is relative to hcp Mg, fcc Ir and fcc Ag.", "Our list of phases has no other structure of this formula, so none was compared."], "structure": {"cell": {"a": 4.624, "b": 6.481, "c": 13.923}, "sites": [["Mg", "4g", 0, 0.2322, 0], ["Mg", "8l", 0, 0.2582, 0.3408], ["Ir", "2b", 0, 0.5, 0.5], ["Ag", "2c", 0.5, 0.5, 0], ["Ag", "4i", 0, 0, 0.1726], ["Ag", "4j", 0.5, 0, 0.3309]], "relaxed_in": "r²SCAN", "before_relaxation": {"source": "a calculated one from the Alexandria database", "space_group": "Immm", "cell": {"a": 4.613, "b": 6.727, "c": 13.835}, "sites": [["Mg", "4g", 0, 0.2287, 0], ["Mg", "8l", 0, 0.2596, 0.3405], ["Ir", "2b", 0, 0.5, 0.5], ["Ag", "2c", 0.5, 0.5, 0], ["Ag", "4i", 0, 0, 0.1734], ["Ag", "4j", 0.5, 0, 0.3325]]}}, "values": {"formation_energy_eV_per_atom": -0.238, "energy_above_hull_meV_per_atom": 5, "cohesive_energy_eV_per_atom": 2.88, "band_gap_eV": 0.0, "states_at_fermi_level_per_eV_per_atom": 0.31, "unenhanced_sommerfeld_coefficient_mJ_per_K2_per_mol_of_atoms": 0.73, "density_g_per_cm3": 6.98, "volume_Å3_per_atom": 17.39, "magnetic_order": "none", "formation_energy_with_spin_orbit_eV_per_atom": -0.234, "band_gap_with_spin_orbit_eV": 0.0, "states_at_fermi_level_with_spin_orbit_per_eV_per_atom": 0.31, "dimensions_of_bonding": 3, "is_polar": false, "nearest_neighbours_Å": {"Mg–Ir": 2.71, "Mg–Ag": 2.78}, "neighbours": {"Mg1": "2 Ir at 2.76 Å, 6 Ag (2 at 2.83, 2 at 2.89 and 2 at 2.92 Å) and 5 Mg (1 at 3.01 and 4 at 3.20 Å)", "Mg2": "1 Ir at 2.71 Å, 7 Ag at 2.78 to 2.88 Å and 3 Mg (1 at 3.13 and 2 at 3.20 Å)", "Ir": "8 Mg (4 at 2.71 and 4 at 2.76 Å) and 6 Ag (2 at 3.24 and 4 at 3.33 Å)", "Ag1": "8 Mg (4 at 2.78 and 4 at 2.89 Å), 2 Ir at 3.24 Å and 4 Ag at 3.30 Å", "Ag2": "8 Mg (4 at 2.80, 2 at 2.83 and 2 at 2.88 Å) and 4 Ag (2 at 3.20 and 2 at 3.24 Å)", "Ag3": "8 Mg (6 at 2.86 and 2 at 2.92 Å) and 6 Ag (2 at 3.20, 2 at 3.24 and 2 at 3.30 Å)"}, "lowest_mixture_of_other_formulas": [{"formula": "MgAg", "space_group": "Pm-3m", "share_of_atoms": 0.667, "formation_energy_eV_per_atom": -0.211, "structure_is_from": "the Materials Project"}, {"formula": "Mg2IrAg", "space_group": "P4/mmm", "share_of_atoms": 0.333, "formation_energy_eV_per_atom": -0.308, "structure_is_from": "OQMD"}], "energy_above_that_mixture_meV_per_atom": 5}, "notes_on_the_results": {"notes": ["The relaxed crystal is itself among the listed phases, one from Alexandria.", "No lower state came from starting with parallel or opposed spins."]}, "run_times": {"relaxation_and_ground_state": ["The learned potential PET-MAD, first guess at the structure, which DFT may not use (12 atoms): 16 s on 4 vCPUs (Intel Xeon).", "r²SCAN single point, 8 runs (12 atoms): from 11 s (160 k-points, light settings) to 29 s (160 k-points, spin-polarised, light settings) on 4 vCPUs (AMD EPYC), summing to 2.5 min.", "r²SCAN single point, 5 runs: from 11 s (12 atoms, 480 k-points) to 32 s (24 atoms, 120 k-points, spin-polarised, light settings) on 16 vCPUs (AMD EPYC), summing to 1.9 min.", "r²SCAN relaxation, 2 runs (12 atoms, 5 steps): 10 s (200 k-points) and 18 s (480 k-points) on 16 vCPUs (AMD EPYC).", "r²SCAN single point with band energies (12 atoms, 240 k-points, bands at 175 k-points): 14 s on 16 vCPUs (AMD EPYC).", "r²SCAN single point with density of states (12 atoms, 135 k-points, 1,080-point k-mesh for the density of states): 11 s on 16 vCPUs (AMD EPYC).", "r²SCAN+SOC single point with density of states (12 atoms, 135 k-points, 1,080-point k-mesh for the density of states): 37 s on 16 vCPUs (AMD EPYC).", "Together these used 65 vCPU-minutes."]}}